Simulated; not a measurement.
{"film": "amorphous Ga₂O₃", "defect": "one added H", "method": "Plane-wave PAW DFT in VASP 6.6.1, with the potentials In_d, Ga_d_GW, Zn, O and H, at 450 eV, in a periodic amorphous cell of about 72 metal atoms, made self-consistent at the one k-point (¼, ¼, ¼). Each run begins with a rough one in PBEsol, which in a charged cell gives a BRMIX warning, as it starts from neutral atoms. Every run is a single point at a structure that r²SCAN relaxed in our DFT code, in a cell that a learned potential had quenched. A defect's structure is a minimum from a search about one site. It needn't be the lowest there, nor its charge the stable one. The cell has one defect for about 100 O, and a uniform background cancels any charge. Its O are matched to the perfect film's by the least movement, which also names any vacant site, and a distance from the defect is from the nearest of that site and its H. r²SCAN and LAK are meta-GGAs, and HSE06 is a screened hybrid. A shift is a core electron's binding energy, as XPS sees it, less its element's mean in the perfect cell. An initial-state shift has no hole, and is that of the depth of r²SCAN's 1s level, for the metals too. A shift with the hole comes from the cost in total energy of taking an electron from one atom's O 1s, In 3d, Ga 2p or Zn 2p shell and out of the cell, while the valence electrons relax, without spin, and the atoms and the other core electrons are held. That cost less the 1s level's depth is set against its mean over eight O, or two atoms of that metal, drawn at random from the perfect cell, and the difference is added to the initial-state shift. A defect's cell is aligned with the perfect one on the levels of the half of the atoms that lie furthest from the defect. The atoms described are any hydroxyl's O, the nearest metal to any H on metal and, where electrons are trapped, the nearby metal or pair of metals whose spheres gain most s electrons in r²SCAN. Beside an H, those must also match the metals that hold the electrons in our DFT code. If that leaves no O or no metal, the most changed one is added, which is that within 4 Å whose 1s level the defect moves most, up or down. In, Ga and Zn count as bonded to O within 2.65, 2.35 and 2.5 Å, and to H within 2.45, 2.2 and 2.25, and H to O within 1.3.", "film's_making": "The film is modelled by 8 cubic, periodic and stoichiometric cells of 180 atoms, with no surface and no hydrogen of their own. A learned potential cooled each from a melt, at 10 K/ps from 1,900 to 700 K, at no pressure. r²SCAN relaxed the cells to zero pressure, though a cube keeps a shear stress of about 1 GPa, and aged them: it put a vacancy (neutral, and +2) or a proton at each O, or a hydride beside each metal atom, relaxed, undid that and relaxed again, and kept any form that was over 0.04 eV lower with no O–O or metal–metal bond. A wider search can still find lower ones. A sputtered or ALD film isn't made so, and its structure may differ.", "known_errors": "An initial-state shift can have the wrong sign beside a defect: in our first 450 or so defects, r²SCAN's hole added 0.4 to 1.0 eV at a hydroxyl, and took 0.3 to 1.0 eV from a metal with trapped electrons, 0.2 ± 0.1 from a hydride's metal and 0.1 ± 0.2 from an O beside a vacancy. Beside a charged defect that was alone, with no free carriers, the shifts would be roughly 0.2 eV higher for each positive charge and lower for each negative one, which can be 100% of them, and that isn't added. The few drawn atoms leave the zero of the shifts with a hole unsure by about 0.04 eV, or 8% of a shift of 0.5 eV. In five defects' cells, a cutoff of 600 eV or four k-points moved r²SCAN's shifts by at most 0.01 eV, or 2% of their mean size. Between gases, such shifts were within about 5% of those of PySCF with all electrons, though each metal had only two or three gases. No larger cell was tried, and no second code has repeated a film.", "lab_check": "Against hydroxyls' measured O 1s shifts in eight crystalline hydroxides and oxyhydroxides, r²SCAN's were 14% (0.16 eV) off on average, mostly too small, which passes our bar of 25%. LAK's and HSE06's were 12% off. In amorphous InGaZnO₄, ZnGa₂O₄ and ZnAl₂O₄, seven separations of O 1s from a metal's line, less the same in that metal's own oxide, were 92% (0.23 eV) off in r²SCAN, which misses that bar, though the sources themselves scatter by 0.1 to 0.3 eV. The shifts of metal–metal bonds in GaSe and InSe had the right sign and were 33% too small, but are too few for a test. No shift at a vacancy or a hydride was checked.", "series": "XPS shifts: added H atoms in amorphous Ga₂O₃", "cell": {"name": "cell 5, site 165", "atoms_with_no_defect": "Ga72 O108", "side_Å": 12.87, "film's_density_g/cm³": 5.26}, "charge": "−1", "hydrogen_is": "H on metal", "atoms_within_4_Å_of_the_defect_or_described_below,_by_their_numbers_in_this_cell,_xyz_in_Å": "H 180: 0.00 0.00 0.00; Ga 42: 0.93 0.08 1.32; Ga 59: -1.66 0.51 -0.76; O 93: 0.71 -2.04 1.13; O 177: 1.29 1.92 0.76; O 75: -2.03 -1.32 -0.45; O 111: -1.96 1.23 1.06; O 106: -0.97 -0.33 -2.44; O 123: -0.98 2.14 -1.45; O 165: 1.01 -2.11 -1.65; Ga 20: -0.87 -2.11 -1.74; Ga 6: 0.09 2.95 -0.17; O 113: -0.01 0.37 3.04; O 115: 3.21 0.33 -0.16; O 160: 1.80 1.22 -2.47; O 105: 2.42 -0.41 2.33; Ga 22: 0.46 0.41 -3.35; Ga 4: 1.63 -2.99 -0.15; Ga 39: 2.70 2.04 -0.76; Ga 63: -1.77 0.84 2.87; Ga 67: -3.38 -1.78 0.61; O 121: -3.43 1.31 -1.38", "about_this_form": ["This form came from a search for H on metal, which usually isn't the lowest at this charge: in r²SCAN a hydroxyl beside a metal–metal bond is often lower.", "The film doesn't go back once this defect is undone, so its changes include a lasting rearrangement."], "atoms": [{"line": "O 1s of atom 177", "is": "the most changed O within 4 Å", "neighbours_(and_how_many_O_each_metal_has)": "Ga at 1.84 Å (4 O), Ga at 1.96 Å (4 O), Ga at 2.08 Å (6 O)", "from_the_defect_Å": 2.44, "in_the_perfect_film": "Ga at 1.81 Å (4 O), Ga at 1.83 Å (4 O), Ga at 2.09 Å (6 O)", "moved_from_there_Å": 0.62, "initial-state_shift_in_r²SCAN_eV": -0.63, "of_which_the_change_from_the_perfect_film_eV": -0.63, "shift_with_the_hole_eV": {"r²SCAN": -0.88, "LAK": -0.87, "HSE06": -0.91}}, {"line": "Ga 2p of atom 42", "is": "the nearest metal to an H on metal", "neighbours": "O at 1.86, 1.96, 1.98 and 2.14 Å; H at 1.62 Å; nearest metal Ga at 3.07 Å", "from_the_defect_Å": 1.62, "in_the_perfect_film": "O at 1.81, 1.83, 1.84 and 1.92 Å; nearest metal Ga at 3.10 Å", "moved_from_there_Å": 0.17, "initial-state_shift_in_r²SCAN_eV": -0.13, "of_which_the_change_from_the_perfect_film_eV": -0.09, "shift_with_the_hole_eV": {"r²SCAN": -0.34, "LAK": -0.32, "HSE06": -0.37}}], "other_atoms_within_4_Å": {"columns": "the atom (and its neighbours), its distance from the defect in Å, its initial-state shift in r²SCAN, and the change in that from the perfect film, in eV", "rows": ["Ga 59 (5 O and 1 H, was 5 O) 1.90 -0.14 -0.17", "O 93 (Ga3) 2.44 -0.49 -0.43", "O 75 (Ga3) 2.46 -0.04 -0.12", "O 111 (Ga3) 2.55 -0.22 -0.19", "O 106 (Ga4) 2.64 -0.37 -0.01", "O 123 (Ga3) 2.76 -0.16 -0.15", "O 165 (Ga3) 2.86 -0.43 0.19", "Ga 20 (5 O) 2.88 -0.55 0.09", "Ga 6 (4 O) 2.96 -0.06 -0.23", "O 113 (Ga3) 3.06 0.34 -0.25", "O 115 (Ga3) 3.23 -0.41 0.00", "O 160 (Ga3) 3.29 -0.80 -0.07", "O 105 (Ga3) 3.38 -0.64 -0.31", "Ga 22 (4 O) 3.41 -0.17 -0.03", "Ga 4 (4 O, was 5 O) 3.41 0.03 0.20", "Ga 39 (6 O) 3.47 -0.23 -0.04", "Ga 63 (4 O) 3.47 0.08 -0.14", "Ga 67 (4 O) 3.87 -0.03 -0.02", "O 121 (Ga3, was Ga4) 3.92 0.17 -0.32"]}, "initial-state_shifts_in_r²SCAN_of_the_cell's_108_O": {"mean_change_from_the_perfect_film_of_the_12_within_4_Å_eV": -0.19, "greatest_eV": {"here": 1.27, "at_the_same_sites_in_the_perfect_film": 1.3}, "number_over_+0.8_eV": {"here": 1, "at_the_same_sites_in_the_perfect_film": 1}}, "rough_addition_to_the_shifts_beside_the_defect_if_it_were_alone,_with_no_background_or_free_carriers,_as_a_point_charge_in_the_film's_calculated_static_permittivity_eV": -0.23, "mean_seconds_for_one_hole_on_16_vCPUs,_with_the_last_two_starting_from_r²SCAN's_orbitals": {"the start in PBEsol": 248, "r²SCAN": 314, "LAK": 374, "HSE06": 2365}, "run_times": ["r²SCAN ground state, with core levels and field gradients, in VASP, 2 runs (180 to 181 atoms): 611 to 764 s each on 16 vCPUs (AMD EPYC).", "single points with a core hole in r²SCAN, then LAK, then HSE06, in VASP, 2 runs (181 atoms): 2,806 to 3,799 s each on 16 vCPUs (AMD EPYC, Intel Xeon).", "LAK ground state, with core levels and field gradients, in VASP (181 atoms): 674 s on 16 vCPUs (Intel Xeon).", "HSE06 ground state, with core levels and field gradients, in VASP (181 atoms): 2,637 s on 16 vCPUs (AMD EPYC)."]}